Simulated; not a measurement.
{"formula": "C12H16N2O4S2", "space_group": "P2_1", "property": "Bader charges", "method": {"name": "r²SCAN+rVV10, with Bader's analysis of the density", "program": "our DFT code", "known_error": "In our tests on over 100 crystals, our DFT code's and VASP's mean charges of an element differed by 0.01 e in the median, and by about 0.3 e at most, in perchlorates, where our DFT code's match a calculation with all the electrons."}, "notes": ["Sites are numbered by element in the order of the structure's list, and are given only where an element's atoms differ by 0.05 e or more.", "A Bader charge is not an oxidation state: in a salt it's usually smaller, and in an alloy it also counts how the atoms share the space.", "Our own script averages the atoms' charges, and gives any maximum of the density on a bond between two like atoms of a non-metal or metalloid to those atoms.", "The remaining notes are on the crystal's structure and ground state.", "In a crystal of molecules, the gap in r²SCAN+rVV10 was typically 35 to 45% narrower than by G₀W₀ in our tests."], "values": {"mean_charges_e": {"C": 0.31, "H": 0.17, "O": -1.26, "N": -1.31, "S": 0.62}, "charges_of_unlike_sites_e": {"C1": -0.06, "C2": -0.03, "C3": -0.04, "C4": -0.03, "C5": -0.21, "C6": -0.04, "C7": -0.04, "C8": 1.72, "C9": 0.37, "C10": 1.47, "C11": -0.21, "C12": 0.78, "H1": 0.1, "H2": 0.1, "H3": 0.08, "H4": 0.08, "H5": 0.07, "H6": 0.09, "H7": 0.66, "H8": 0.08, "H9": 0.09, "H10": 0.06, "H11": 0.09, "H12": 0.09, "H13": 0.09, "H14": 0.47, "H15": 0.1, "H16": 0.52, "O1": -1.34, "O2": -1.24, "O3": -1.21, "O4": -1.26, "S1": 1.27, "S2": -0.04}, "mean_basin_volumes_Å3": {"C": 9.4, "H": 5.3, "O": 17.4, "N": 13.3, "S": 23.5}}, "structure": {"cell": {"a": 9.927, "b": 5.481, "c": 13.647, "beta": 112.06}, "sites": [["C", "2a", 0.0191, 0, 0.3814], ["C", "2a", 0.0165, 0.219, 0.3291], ["C", "2a", 0.1039, 0.8702, 0.698], ["C", "2a", 0.0996, 0.4337, 0.5936], ["C", "2a", 0.1519, 0.395, 0.9031], ["C", "2a", 0.2198, 0.5858, 0.6198], ["C", "2a", 0.2223, 0.8065, 0.6715], ["C", "2a", 0.2978, 0.1558, 0.1867], ["C", "2a", 0.3054, 0.9669, 0.269], ["C", "2a", 0.3446, 0.9822, 0.6999], ["C", "2a", 0.3702, 0.7153, 0.9878], ["C", "2a", 0.4547, 0.6203, 0.3536], ["H", "2a", 0.0395, 0.3443, 0.8876], ["H", "2a", 0.1073, 0.2741, 0.3089], ["H", "2a", 0.1126, 0.8796, 0.4019], ["H", "2a", 0.107, 1.0405, 0.7388], ["H", "2a", 0.0983, 0.2624, 0.5539], ["H", "2a", 0.1747, 0.3952, 0.8309], ["H", "2a", 0.1804, 0.4394, 0.1179], ["H", "2a", 0.227, 0.2743, 0.962], ["H", "2a", 0.202, 0.8695, 0.2451], ["H", "2a", 0.3128, 0.5278, 0.6025], ["H", "2a", 0.3204, 0.0633, 0.343], ["H", "2a", 0.3911, 0.7068, 0.9149], ["H", "2a", 0.4063, 0.8895, 0.0273], ["H", "2a", 0.4006, 0.8537, 0.5765], ["H", "2a", 0.4218, 0.5652, 0.0412], ["H", "2a", 0.4847, 0.8185, 0.2388], ["O", "2a", 0.1595, 0.6821, 0.0612], ["O", "2a", 0.1804, 0.2897, 0.1632], ["O", "2a", 0.3676, 0.1298, 0.772], ["O", "2a", 0.3916, 0.1818, 0.1499], ["N", "2a", 0.4239, 0.8018, 0.2845], ["N", "2a", 0.4265, 0.9754, 0.6373], ["S", "2a", 0.1781, 0.699, 0.9555], ["S", "2a", 0.3586, 0.5567, 0.4288]], "relaxed_in": "r²SCAN+rVV10", "starting_structure": "a measured one from the Crystallography Open Database"}, "ground_state": {"method": "r²SCAN+rVV10", "program": "our DFT code", "energy_above_hull_meV_per_atom": 178, "magnetic_order": "none"}, "notes_on_the_results": {"notes": ["The remaining notes are on the crystal's structure and ground state.", "Its volume ends 8% smaller than in the measured structure from which it began. The calculation leaves out thermal and zero-point expansion."]}, "run_times": {"this_property": ["Our DFT code, r²SCAN+rVV10 single point with Bader charges (72 atoms, 60 k-points): 62 s on 16 vCPUs (Intel Xeon)."]}}